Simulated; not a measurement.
{"formula": "EuSnSi3O9", "space_group": "P-6c2", "property": "electric field gradients and quadrupole couplings", "method": {"name": "r²SCAN", "program": "dft", "known_error": "In our tests on 74 crystals, none a known magnet or with a U, 83 quadrupole couplings lay typically 10% from the measured ones, but small ones can be far off, and in four salts with nearly degenerate d orbitals Fe's Mössbauer splittings were mostly 1.6 to 3 times too large."}, "notes": ["The gradients are for atoms at rest. Vzz is the tensor's principal value of largest size. A coupling is the size of eQVzz/h, for the isotope's tabulated quadrupole moment Q (Stone, IAEA, INDC(NDS)-0833, 2021). A site's number counts its element's sites in the structure's order.", "Spin–orbit coupling is left out, which can move the gradients at and beside Eu and Sn. In our tests it moved some heavy elements' by next to nothing, and Bi's in Bi₂Se₃ by over half.", "We haven't compared a gradient at Eu with measurement, so the known error doesn't cover it.", "The gradients are those of the magnetic state, whose order, uneven filling of the orbitals or slight distortion can give a site a gradient or an asymmetry that the structure's symmetry forbids. Where it makes a site's atoms differ, the largest is given. An NQR line leaves out the hyperfine field of that order, which would split it.", "The remaining notes are on the crystal's structure and ground state.", "r²SCAN can make the volume of a compound of divalent Eu 5% too small.", "r²SCAN puts europium's filled 4f states too high, so the real gap may be much wider than r²SCAN's.", "With spin–orbit coupling a gap in r²SCAN is usually too narrow, so it needn't be nearer the real one than the gap without.", "r²SCAN can choose the wrong magnetic order, or give one to a crystal that really has none."], "caution": "Some of these results are doubtful; see the notes after them.", "values": {"sites": {"Eu": {"Vzz_1e21_V_per_m2": 17.1, "asymmetry": 0.0, "isotope": "151Eu", "quadrupole_coupling_size_MHz": 372, "highest_NQR_line_MHz": 112}, "Sn": {"Vzz_1e21_V_per_m2": -0.031, "asymmetry": 0.0}, "Si": {"Vzz_1e21_V_per_m2": 2.45, "asymmetry": 0.62}, "O1": {"Vzz_1e21_V_per_m2": 8.03, "asymmetry": 0.36, "Vzz_axis": "at right angles to c", "isotope": "17O", "quadrupole_coupling_size_MHz": 4.97, "highest_NQR_line_MHz": 1.45}, "O2": {"Vzz_1e21_V_per_m2": 6.98, "asymmetry": 0.84, "Vzz_axis": "at 27° to its shortest bond (to Si)", "isotope": "17O", "quadrupole_coupling_size_MHz": 4.32, "highest_NQR_line_MHz": 1.17}}}, "structure": {"cell": {"a": 6.609, "c": 9.894}, "sites": [["Eu", "2a", 0, 0, 0], ["Sn", "2c", "1/3", "2/3", 0], ["Si", "6k", 0.4368, 0.0501, 0.25], ["O", "6k", 0.4161, 0.2864, 0.25], ["O", "12l", 0.0872, 0.3956, 0.1133]], "relaxed_in": "r²SCAN", "starting_structure": "a guess, made by putting other elements into another crystal's structure, and relaxing or resizing it with learned potentials"}, "ground_state": {"method": "r²SCAN", "program": "dft", "energy_above_hull_meV_per_atom": 15, "magnetic_order": "ferromagnetic", "kind_of_order_is_decided_in_this_method": false}, "notes_on_the_results": {"notes": ["By Löwdin's projections, O1's p orbital along the axis of Vzz holds 1.59 electrons, and the two across it 1.80 each on average; O2's p orbital along the axis of Vzz holds 1.59 electrons, and the two across it 1.78 each on average. These counts move charge from anions to cations, so they compare only between sites with like neighbours, and to about 0.03 electron. In our tests such counts followed large changes of a gradient, but not always those of about 10%.", "Where the asymmetry is near 1, Vzz's sign and axis say little.", "The remaining notes are on the crystal's structure and ground state.", "Going by its formulas, the lowest mixture of competing phases holds more trivalent Eu than the crystal does. r²SCAN binds that ion too weakly, and so puts the crystal too low against that mixture.", "The magnetic order is undecided, since the lowest states are too close to rank with confidence."]}, "run_times": {"this_property": ["r²SCAN single point with electric field gradients (28 atoms, 144 k-points, spin-polarised): 53 s on 16 vCPUs (Intel Xeon).", "r²SCAN single point (28 atoms, 144 k-points, spin-polarised): 41 s on 16 vCPUs (AMD EPYC).", "Together these used 25 vCPU-minutes."]}}